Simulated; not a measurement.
{"formula": "Mg6Ge2Si", "space_group": "Immm", "property": "infrared spectrum", "method": {"name": "r²SCAN, from the harmonic vibrations at Γ and the Born charges", "program": "dft", "known_error": "In our tests of r²SCAN on 200 measured infrared and Raman lines of 41 crystals, half of the frequencies were within 1.6% and nine in ten within 7%, soft ones worst, but no intensity was compared with a measurement."}, "notes": ["By symmetry, the optical modes are 4Ag + 2B1g + 2B2g + 4B3g, seen in Raman spectra alone; 4B1u + 4B2u + 3B3u, seen in infrared spectra alone; and Au, seen in neither.", "Only a few kinds of bond are examined in naming a mode's motion, so it may also stretch others.", "The lines are at their harmonic, transverse frequencies. Stability away from Γ wasn't calculated. Intensities are areas, averaged over directions and for a mole of the formula as it's written. A relative one has the largest as 100, and is null where symmetry forbids the line. Brackets give the direction of the field that is absorbed. Only the main shares of the kinetic energy are given."], "caution": "Some of these results are doubtful; see the notes after them.", "structure": {"cell": {"a": 4.495, "b": 6.357, "c": 13.485}, "sites": [["Mg", "4g", 0, 0.2509, 0], ["Mg", "8l", 0, 0.2495, 0.3338], ["Ge", "4i", 0, 0, 0.1667], ["Si", "2c", 0.5, 0.5, 0]], "relaxed_in": "r²SCAN", "starting_structure": "a calculated one from the Materials Project"}, "values": {"infrared_active_lines": 11, "strongest_line_cm-1": 236, "its_intensity_km_per_mol": 1007, "total_intensity_km_per_mol": 4614, "highest_polar_longitudinal_frequency_cm-1": 332, "lines": [{"frequency_cm-1": 121, "symmetry": "B2g", "relative_intensity": null, "raman_active": true, "kinetic_energy": "Ge 84%, Mg 16%"}, {"frequency_cm-1": 131, "symmetry": "B3g", "relative_intensity": null, "raman_active": true, "kinetic_energy": "Mg 53%, Ge 47%"}, {"frequency_cm-1": 142, "symmetry": "B2u (∥ b)", "relative_intensity": 0, "raman_active": false, "kinetic_energy": "Mg 86%"}, {"frequency_cm-1": 152, "symmetry": "B3u (∥ a)", "relative_intensity": 4, "raman_active": false, "kinetic_energy": "Mg 40%, Si 30%, Ge 30%"}, {"frequency_cm-1": 159, "symmetry": "Ag", "relative_intensity": null, "raman_active": true, "kinetic_energy": "Ge 91%"}, {"frequency_cm-1": 169, "symmetry": "B3g", "relative_intensity": null, "raman_active": true, "kinetic_energy": "Mg 84%, Ge 16%", "motion": "stretches Mg–Ge"}, {"frequency_cm-1": 177, "symmetry": "B2u (∥ b)", "relative_intensity": 2, "raman_active": false, "kinetic_energy": "Mg 90%"}, {"frequency_cm-1": 184, "symmetry": "B1g", "relative_intensity": null, "raman_active": true, "kinetic_energy": "Mg 100%"}, {"frequency_cm-1": 184, "symmetry": "Au", "relative_intensity": null, "raman_active": false, "kinetic_energy": "Mg 100%", "motion": "stretches Mg–Ge"}, {"frequency_cm-1": 194, "symmetry": "B1u (∥ c)", "relative_intensity": 30, "raman_active": false, "kinetic_energy": "Ge 45%, Mg 41%"}, {"frequency_cm-1": 210, "symmetry": "B3g", "relative_intensity": null, "raman_active": true, "kinetic_energy": "Mg 63%, Ge 37%", "motion": "stretches Mg–Ge"}, {"frequency_cm-1": 216, "symmetry": "B2u (∥ b)", "relative_intensity": 67, "raman_active": false, "kinetic_energy": "Mg 58%, Ge 41%", "motion": "stretches Mg–Ge"}, {"frequency_cm-1": 236, "symmetry": "B3u (∥ a)", "relative_intensity": 100, "raman_active": false, "kinetic_energy": "Mg 68%, Ge 24%", "motion": "stretches Mg–Ge"}, {"frequency_cm-1": 242, "symmetry": "B1u (∥ c)", "relative_intensity": 50, "raman_active": false, "kinetic_energy": "Mg 84%", "motion": "stretches Mg–Ge"}, {"frequency_cm-1": 252, "symmetry": "Ag", "relative_intensity": null, "raman_active": true, "kinetic_energy": "Mg 94%", "motion": "stretches Mg–Ge"}, {"frequency_cm-1": 257, "symmetry": "B2g", "relative_intensity": null, "raman_active": true, "kinetic_energy": "Mg 84%, Ge 16%", "motion": "stretches Mg–Ge"}, {"frequency_cm-1": 263, "symmetry": "B3g", "relative_intensity": null, "raman_active": true, "kinetic_energy": "Mg 100%"}, {"frequency_cm-1": 263, "symmetry": "B1g", "relative_intensity": null, "raman_active": true, "kinetic_energy": "Mg 100%"}, {"frequency_cm-1": 263, "symmetry": "Ag", "relative_intensity": null, "raman_active": true, "kinetic_energy": "Mg 100%"}, {"frequency_cm-1": 277, "symmetry": "B1u (∥ c)", "relative_intensity": 54, "raman_active": false, "kinetic_energy": "Mg 58%, Si 41%", "motion": "stretches Mg–Si and Mg–Ge"}, {"frequency_cm-1": 287, "symmetry": "B2u (∥ b)", "relative_intensity": 83, "raman_active": false, "kinetic_energy": "Si 79%, Mg 21%", "motion": "stretches Mg–Si"}, {"frequency_cm-1": 291, "symmetry": "B3u (∥ a)", "relative_intensity": 48, "raman_active": false, "kinetic_energy": "Si 53%, Mg 47%", "motion": "stretches Mg–Si"}, {"frequency_cm-1": 306, "symmetry": "Ag", "relative_intensity": null, "raman_active": true, "kinetic_energy": "Mg 97%"}, {"frequency_cm-1": 317, "symmetry": "B1u (∥ c)", "relative_intensity": 19, "raman_active": false, "kinetic_energy": "Mg 71%, Si 28%", "motion": "stretches Mg–Si"}]}, "ground_state": {"method": "r²SCAN", "program": "dft", "energy_above_hull_meV_per_atom": 0, "magnetic_order": "none"}, "notes_on_the_results": {"notes": ["The second strongest line, at 287 cm⁻¹, is 83% as strong as the strongest, so a small error could make them change places.", "The Born charges, as means over directions and each element's atoms, are 1.76 for Mg, −3.44 for Ge and −3.69 for Si.", "The remaining notes are on the crystal's structure and ground state.", "In r²SCAN, a gap as narrow as this crystal's is often half the real one, or less."]}, "run_times": {"this_property": ["r²SCAN DFPT Γ-point phonons, permittivity and Born charges with their ground state (9 atoms, 192 k-points, further k-points of its own for the field's response): 40 s on 16 vCPUs (AMD EPYC)."]}}